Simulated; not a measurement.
{"formula": "V9W4", "space_group": "R-3m", "property": "plasma frequency and Fermi velocity", "method": {"name": "r²SCAN", "program": "The DFT code and BoltzTraP2 26.3.1", "known_error": "In our tests on 28 metals, its plasma frequencies missed the measured ones by 13% in the median and were mostly too high, most of all in the magnets Fe and FeSn, at 1.7 and 2.6 times the measured."}, "notes": ["BoltzTraP2 interpolated the bands from 3345 irreducible k-points. The sums over the Fermi surface are at 300 K, without spin–orbit coupling. The plasma frequency is Drude's, unscreened. All electrons are taken to have one mean free path λ, which isn't calculated. Correlations that make electrons heavier are left out.", "These are the figures of the magnetic order that is given, and can change much with that order.", "The remaining notes are on the crystal's structure and ground state.", "r²SCAN can give a metal moments that are too large, or that the real one lacks, and can choose the wrong order."], "values": {"plasma_frequency_eV": 2.61, "rms_fermi_velocity_1e5_m_per_s": 2.47, "resistivity_times_mean_free_path_1e-16_ohm_m2": 20.4, "lowest_plasma_frequency_eV": 2.59, "highest_plasma_frequency_eV": 2.65, "resistivity_times_mean_free_path_along_best_axis_1e-16_ohm_m2": 20.1, "resistivity_times_mean_free_path_along_worst_axis_1e-16_ohm_m2": 21.0}, "structure": {"cell": {"a": 4.888, "c": 26.647}, "sites": [["V", "3a", 0, 0, 0], ["V", "6c", 0, 0, 0.457], ["V", "18h", 0.1652, 0.8348, 0.743], ["W", "6c", 0, 0, 0.1676], ["W", "6c", 0, 0, 0.3519]], "relaxed_in": "r²SCAN", "starting_structure": "a calculated one from the Open Quantum Materials Database"}, "ground_state": {"method": "r²SCAN", "program": "dft", "energy_above_hull_meV_per_atom": 38, "magnetic_order": "antiferromagnetic"}, "notes_on_the_results": {"notes": ["The plasma frequency is 2.59 eV in the ab plane and 2.65 along c, with a root mean square of 2.61. On their own k-mesh, these sums have 0.60 states per eV and atom at the Fermi level.", "The resistivity times λ is 20.1 × 10⁻¹⁶ Ω m² in the ab plane and 21.0 along c, with a harmonic mean of 20.4."]}, "run_times": {"this_property": ["r²SCAN single point with band energies, 29 runs (26 atoms, 256 k-points, spin-polarised): from 87 s (bands at 64 k-points) to 5.3 min (bands at 278 k-points) on 16 vCPUs, summing to 90 min.", "BoltzTraP2, band interpolation and Boltzmann transport, 4 runs (26 atoms): from 4 s (26 bands, 64 irreducible k-points) to 10 s (30 bands, 1,217 irreducible k-points) on 4 vCPUs (Intel Xeon), summing to 23 s.", "BoltzTraP2, band interpolation and Boltzmann transport (26 atoms, 30 bands, 3,345 irreducible k-points): 32 s on 32 vCPUs (AMD EPYC).", "Together these used 24 vCPU-hours."]}}